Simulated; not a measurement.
{"formula": "NbRh6Pt2", "space_group": "C2/m", "property": "Bader charges", "method": {"name": "r²SCAN, with Bader's analysis of the density", "program": "our DFT code", "known_error": "In our tests on over 100 crystals, our DFT code's and VASP's mean charges of an element differed by 0.01 e in the median, and by about 0.3 e at most, in perchlorates, where our DFT code's match a calculation with all the electrons."}, "notes": ["Sites are numbered by element in the order of the structure's list, and are given only where an element's atoms differ by 0.05 e or more.", "A Bader charge is not an oxidation state: in a salt it's usually smaller, and in an alloy it also counts how the atoms share the space.", "Our own script averages the atoms' charges, and gives any maximum of the density on a bond between two like atoms of a non-metal or metalloid to those atoms.", "Electrons between the atoms, as in an electride, count as an atom's unless the density has a maximum there.", "The values leave out spin–orbit coupling."], "values": {"mean_charges_e": {"Nb": 1.57, "Rh": -0.08, "Pt": -0.54}, "charges_of_unlike_sites_e": {"Rh1": -0.03, "Rh2": -0.25, "Rh3": 0.03}, "mean_basin_volumes_Å3": {"Nb": 11.6, "Rh": 14.2, "Pt": 16.4}}, "structure": {"cell": {"a": 8.62, "b": 3.87, "c": 8.178, "beta": 107.88}, "sites": [["Nb", "2a", 0, 0, 0], ["Rh", "4i", 0.0021, 0, 0.3321], ["Rh", "4i", 0.3355, 0, 0.1146], ["Rh", "4i", 0.3387, 0, 0.4489], ["Pt", "4i", 0.3326, 0, 0.7767]], "relaxed_in": "r²SCAN", "starting_structure": "a calculated one from the Alexandria database"}, "ground_state": {"method": "r²SCAN", "program": "our DFT code", "energy_above_hull_meV_per_atom": 32, "magnetic_order": "none"}, "run_times": {"this_property": ["Our DFT code, r²SCAN single point with Bader charges (9 atoms, 675 k-points): 19 s on 16 vCPUs (AMD EPYC)."]}}